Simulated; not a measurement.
{"formula": "Y6Ge2C", "space_group": "P2_1/c", "property": "orbital make-up of the electronic states", "method": {"name": "r²SCAN, with Löwdin's projections of the states", "program": "our DFT code", "known_error": "In our tests on 61 crystals, our DFT code and VASP agreed within 0.05 eV on a centre and 1 point on a share nine times in ten, but another choice of orbitals often changes a share by 10 to 60% of itself, and typically moves a centre by 0.1 eV, or by 0.3 for an early metal's d and 0.7 for a metal's p."}, "notes": ["Our DFT code projects the states on free atoms' orbitals, made orthogonal by Löwdin's method, and our own script averages over energy, so counts and shares are approximate.", "A shell's centre is the mean energy of the middle 80% of its filled states, over all its element's atoms, and its marks are the means around their 10% and 90% points. Its count includes its share of the bonds, so a formally empty shell has one too.", "Energies are from the Fermi level, and states are counted down to −17 eV. A shell may have gaps between its marks, so its centre is a mean and needn't be a level. Weight in a distant band can pull a mark far out, and the centre too.", "Densities of states are of both spins, and are converged to about 5%, except beside narrow peaks and in dips. Those at the Fermi level are averaged over about 0.1 eV, so beside a steep edge they take in its tail.", "The rest of the states lies in shells that aren't named, such as most elements' outer s, or in no orbital, as between the atoms. Most metals' empty p shells aren't projected on, so their neighbours' counts and shares take in part of that weight.", "The d shell of Y is wide enough to take in part of the neighbours' states, so its weight in the filled states and at the Fermi level can be too high.", "The remaining notes are on the crystal's structure and ground state.", "r²SCAN can give a metal moments that are too large, or that the real one lacks, and can choose the wrong order."], "values": {"filled_shells": {"Y 4d": {"electrons_per_atom": 1.9, "centre_eV": -1.87, "lower_mark_eV": null, "upper_mark_eV": -0.5}, "Ge 4s": {"electrons_per_atom": 1.4, "centre_eV": -8.51, "lower_mark_eV": -8.7, "upper_mark_eV": -7.4}, "Ge 4p": {"electrons_per_atom": 3.3, "centre_eV": -2.26, "lower_mark_eV": -3.6, "upper_mark_eV": -1.3}, "C 2p": {"electrons_per_atom": 3.4, "centre_eV": -2.35, "lower_mark_eV": -3.4, "upper_mark_eV": -1.4}}, "states_at_the_fermi_level_per_eV_per_atom": 0.59, "mean_states_per_eV_per_atom_in_ranges_from_the_fermi_level": {"−1.5 to 0 eV": 0.5, "−0.3 to 0 eV": 0.28, "0 to 0.3 eV": 0.86, "0 to 1.5 eV": 0.82}, "shares_at_the_fermi_level_percent": {"Y 4d": 83, "Ge 4p": 4, "C 2p": 2, "the rest": 10}, "states_at_the_fermi_level_per_eV_per_atom_of_its_element": {"Y 4d": 0.74, "Ge 4s": 0.013, "Ge 4p": 0.11, "C 2p": 0.088}}, "structure": {"cell": {"a": 6.355, "b": 7.513, "c": 11.311, "beta": 122.34}, "sites": [["Y", "4e", 0.1213, 0.0328, 0.2448], ["Y", "4e", 0.2038, 0.6968, 0.0542], ["Y", "4e", 0.3749, 0.1684, 0.0549], ["Ge", "4e", 0.313, 0.1105, 0.7512], ["C", "2a", 0, 0, 0]], "relaxed_in": "r²SCAN", "starting_structure": "a calculated one from the Alexandria database"}, "ground_state": {"method": "r²SCAN", "program": "our DFT code", "energy_above_hull_meV_per_atom": 12, "magnetic_order": "ferromagnetic", "kind_of_order_is_decided_in_this_method": false}, "notes_on_the_results": {"notes": ["Part of Y 4d lies far down, among the s bands, which pull its lower mark down to −5.9 eV, so that isn't given as a value.", "Within 1.5 eV of the Fermi level the density of states, per eV and atom and averaged over about 0.1 eV, is highest (0.98) at −0.65 eV. It stays above half of that from −1.18 to −0.48 eV. Within 1.5 eV of the Fermi level it is lowest (0.21) at −0.20 eV."]}, "run_times": {"this_property": ["Our DFT code, r²SCAN single point with density of states (18 atoms, 120 k-points, 693-point k-mesh for the density of states, spin-polarised): 3.7 min on 16 vCPUs (AMD EPYC)."]}}